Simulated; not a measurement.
{"series": "Wet etching by H₂O₂, as an oxidant, with 3 further water molecules: MH with three M′H₃ groups, one of which leaves", "what_changes": "the elements M and M′", "about": "These values are gathered from the members' own records, and the series may have further members that aren't given here. A pair of members is compared in the methods that have both. The methods disagree on it if two put it in opposite orders, each by more than any stated margin, and it's otherwise too close to tell if one is within that margin. Signs are counted likewise. A percentage is null where the mean size is within the margin. Agreement between methods doesn't show that they're right.", "quantities": [{"quantity": "the free-energy barrier at 25 °C, in kJ/mol, as the largest rise from the separate reactants, their complex or an intermediate", "methods_and_checks": ["Each cluster is a free molecule, whose name gives the bond that breaks after a dash, or as atoms 1 and 2 of its SMILES, and one step's rate isn't a film's etch rate. The functionals' values are def2-TZVPD single points by PySCF 2.15.1, in SMD water unless another continuum is named, on B3LYP-D4's structures, which a learned potential proposed, and with B3LYP-D4's vibrations. Any CCSD(T) is Psi4 1.11's DLPNO, with MP2's correction to the basis limit and ωB97M-V's solvation. The separate reactants are the cluster alone, and the etchant with its waters, each at 1 mol/L but for water, which is pure. Every method's barrier is along the path whose top is the lowest found by ωB97M-V, though it may start from a minimum beside that path, and every method's highest free energy is on that same path, which needn't be the lowest by the other methods. These calculations missed their check against measurements. ωB97M-V's barriers are 13 kJ/mol (17%) off on average for molecules in water, and order 49 of 53 clearly different pairs rightly, but its differences are about as far off as the measured ones are large. Against films' etch rates it's 27 kJ/mol (30%) off for Si, Ge and their compounds, and 44 (54%) too low for metals' oxides. It orders only 24 of 35 clear pairs of films rightly, and wrongly makes nitride faster than silica in dilute HF, and Ge slower than Si in H₂O₂.", "In our oxidations by peroxides, ωB97M-V is on average 14 kJ/mol (about 12% of the barrier) above CCSD(T) at 100 highest saddles whose O–O is over 1.7 Å, by up to 49, but on average level with it at 292 shorter ones. So a barrier with a long O–O is probably too high, and its choice between two mechanisms with unlike O–O lengths is unreliable.", "The products' complex is the lowest oxidised form that was found, which may lie further steps beyond the last saddle."], "members": [{"member": "SiH(SiH₃)₂–SiH₃", "note": "Oxidation in several steps.", "ωB97M-V": 132.2, "PBE0-D3(BJ)": 118.8, "r²SCAN-D4": 86.1, "LC-ωPBE-D3(BJ)": 152.5, "CCSD(T)": 137.5, "ωB97M-V in C-PCM": 139.4}, {"member": "SiH(GeH₃)₂–GeH₃", "note": "Oxidation in one step.", "ωB97M-V": 146.0, "PBE0-D3(BJ)": 125.5, "r²SCAN-D4": 87.8, "LC-ωPBE-D3(BJ)": 171.6, "ωB97M-V in C-PCM": 154.7}, {"member": "GeH(SiH₃)₂–SiH₃", "note": "Oxidation in one step.", "ωB97M-V": 129.8, "PBE0-D3(BJ)": 115.2, "r²SCAN-D4": 88.2, "LC-ωPBE-D3(BJ)": 148.4, "ωB97M-V in C-PCM": 140.0}, {"member": "GeH(GeH₃)₂–GeH₃", "note": "Oxidation in one step. Its record lists a doubt.", "ωB97M-V": 175.2, "LC-ωPBE-D3(BJ)": 200.0, "ωB97M-V in C-PCM": 177.6}]}, {"quantity": "the path's highest free energy above the separate reactants at 25 °C, in kJ/mol", "methods_and_checks": ["Each cluster is a free molecule, whose name gives the bond that breaks after a dash, or as atoms 1 and 2 of its SMILES, and one step's rate isn't a film's etch rate. The functionals' values are def2-TZVPD single points by PySCF 2.15.1, in SMD water unless another continuum is named, on B3LYP-D4's structures, which a learned potential proposed, and with B3LYP-D4's vibrations. Any CCSD(T) is Psi4 1.11's DLPNO, with MP2's correction to the basis limit and ωB97M-V's solvation. The separate reactants are the cluster alone, and the etchant with its waters, each at 1 mol/L but for water, which is pure. Every method's barrier is along the path whose top is the lowest found by ωB97M-V, though it may start from a minimum beside that path, and every method's highest free energy is on that same path, which needn't be the lowest by the other methods. These calculations missed their check against measurements. ωB97M-V's barriers are 13 kJ/mol (17%) off on average for molecules in water, and order 49 of 53 clearly different pairs rightly, but its differences are about as far off as the measured ones are large. Against films' etch rates it's 27 kJ/mol (30%) off for Si, Ge and their compounds, and 44 (54%) too low for metals' oxides. It orders only 24 of 35 clear pairs of films rightly, and wrongly makes nitride faster than silica in dilute HF, and Ge slower than Si in H₂O₂.", "In our oxidations by peroxides, ωB97M-V is on average 14 kJ/mol (about 12% of the barrier) above CCSD(T) at 100 highest saddles whose O–O is over 1.7 Å, by up to 49, but on average level with it at 292 shorter ones. So a barrier with a long O–O is probably too high, and its choice between two mechanisms with unlike O–O lengths is unreliable.", "The products' complex is the lowest oxidised form that was found, which may lie further steps beyond the last saddle."], "members": [{"member": "SiH(SiH₃)₂–SiH₃", "ωB97M-V": 132.2, "PBE0-D3(BJ)": 118.8, "r²SCAN-D4": 86.1, "LC-ωPBE-D3(BJ)": 152.5, "CCSD(T)": 137.5, "ωB97M-V in C-PCM": 139.4}, {"member": "SiH(GeH₃)₂–GeH₃", "ωB97M-V": 146.0, "PBE0-D3(BJ)": 125.5, "r²SCAN-D4": 87.8, "LC-ωPBE-D3(BJ)": 171.6, "ωB97M-V in C-PCM": 154.7}, {"member": "GeH(SiH₃)₂–SiH₃", "ωB97M-V": 129.8, "PBE0-D3(BJ)": 115.2, "r²SCAN-D4": 88.2, "LC-ωPBE-D3(BJ)": 148.4, "ωB97M-V in C-PCM": 140.0}, {"member": "GeH(GeH₃)₂–GeH₃", "ωB97M-V": 175.2, "LC-ωPBE-D3(BJ)": 200.0, "ωB97M-V in C-PCM": 177.6}]}, {"quantity": "the free energy of the whole reaction with the neutral reagent, between separate molecules with no explicit water at 25 °C, in kJ/mol", "methods_and_checks": ["Each cluster is a free molecule, whose name gives the bond that breaks after a dash, or as atoms 1 and 2 of its SMILES, and one step's rate isn't a film's etch rate. The functionals' values are def2-TZVPD single points by PySCF 2.15.1, in SMD water unless another continuum is named, on B3LYP-D4's structures, which a learned potential proposed, and with B3LYP-D4's vibrations. Any CCSD(T) is Psi4 1.11's DLPNO, with MP2's correction to the basis limit and ωB97M-V's solvation. The separate reactants are the cluster alone, and the etchant with its waters, each at 1 mol/L but for water, which is pure.", "Against eight measured equilibria, ωB97M-V's net reactions are 28 kJ/mol (109%) too favourable for the four in which HF replaces a borate's OH, and 6 (47%) off on average for the rest."], "members": [{"member": "SiH(SiH₃)₂–SiH₃", "ωB97M-V": -477.9, "PBE0-D3(BJ)": -451.6, "r²SCAN-D4": -464.6, "LC-ωPBE-D3(BJ)": -467.2, "CCSD(T)": -485.8, "ωB97M-V in C-PCM": -480.0}, {"member": "SiH(GeH₃)₂–GeH₃", "ωB97M-V": -408.1, "PBE0-D3(BJ)": -386.6, "r²SCAN-D4": -397.8, "LC-ωPBE-D3(BJ)": -401.7, "CCSD(T)": -414.5, "ωB97M-V in C-PCM": -405.4}, {"member": "GeH(SiH₃)₂–SiH₃", "ωB97M-V": -410.6, "PBE0-D3(BJ)": -389.5, "r²SCAN-D4": -400.3, "LC-ωPBE-D3(BJ)": -403.6, "CCSD(T)": -415.7, "ωB97M-V in C-PCM": -409.4}, {"member": "GeH(GeH₃)₂–GeH₃", "ωB97M-V": -335.4, "PBE0-D3(BJ)": -319.1, "r²SCAN-D4": -328.9, "LC-ωPBE-D3(BJ)": -333.2, "CCSD(T)": -340.9, "ωB97M-V in C-PCM": -328.4}], "agreement": {"margin": 4.0, "all methods": {"on_each_member's_sign": {"agree": 4, "disagree": 0}, "on_each_pair's_order": {"agree": 5, "disagree": 0, "too_close_to_tell": 1}}, "PBE0-D3(BJ) against ωB97M-V": {"on_each_member's_sign": {"agree": 4, "disagree": 0}, "on_each_pair's_order": {"agree": 5, "disagree": 0, "too_close_to_tell": 1}, "mean_difference": 21.3, "mean_absolute_difference_as_percent_of_the_mean_size": 5.2, "mean_absolute_difference_in_changes_between_members_as_percent_of_their_mean_size": 7.1}, "r²SCAN-D4 against ωB97M-V": {"on_each_member's_sign": {"agree": 4, "disagree": 0}, "on_each_pair's_order": {"agree": 5, "disagree": 0, "too_close_to_tell": 1}, "mean_difference": 10.1, "mean_absolute_difference_as_percent_of_the_mean_size": 2.5, "mean_absolute_difference_in_changes_between_members_as_percent_of_their_mean_size": 4.7}, "LC-ωPBE-D3(BJ) against ωB97M-V": {"on_each_member's_sign": {"agree": 4, "disagree": 0}, "on_each_pair's_order": {"agree": 5, "disagree": 0, "too_close_to_tell": 1}, "mean_difference": 6.58, "mean_absolute_difference_as_percent_of_the_mean_size": 1.6, "mean_absolute_difference_in_changes_between_members_as_percent_of_their_mean_size": 6.1}, "CCSD(T) against ωB97M-V": {"on_each_member's_sign": {"agree": 4, "disagree": 0}, "on_each_pair's_order": {"agree": 5, "disagree": 0, "too_close_to_tell": 1}, "mean_difference": -6.22, "mean_absolute_difference_as_percent_of_the_mean_size": 1.5, "mean_absolute_difference_in_changes_between_members_as_percent_of_their_mean_size": 2.2}, "ωB97M-V in C-PCM against ωB97M-V": {"on_each_member's_sign": {"agree": 4, "disagree": 0}, "on_each_pair's_order": {"agree": 5, "disagree": 0, "too_close_to_tell": 1}, "mean_difference": 2.2, "mean_absolute_difference_as_percent_of_the_mean_size": 0.8, "mean_absolute_difference_in_changes_between_members_as_percent_of_their_mean_size": 6.7}}}]}